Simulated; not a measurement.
{"formula": "Be2(AsO4)(OH)·2H2O", "space_group": "P2_1/c", "property": "band gap", "method": {"name": "HSE06, without phonons or spin–orbit coupling, but for the values that name the coupling", "program": "dft"}, "notes": ["HSE06's band edges were sought on its k-mesh, at points where the ground state's bands lie at or near their edges, and where its own levels pointed to a narrower gap. So a place that symmetry doesn't fix is usually taken from those bands, and is only rough.", "Coordinates of k are in the reciprocal axes of the conventional cell."], "values": {"band_gap_eV": 6.75, "gap_type": "indirect", "valence_top_at": "near k = (0.05, 0, −0.45)", "conduction_bottom_at": "Γ", "least_direct_gap_eV": 6.81, "least_direct_gap_at": "Γ", "band_gap_with_spin_orbit_eV": 6.75}, "structure": {"cell": {"a": 6.441, "b": 11.032, "c": 9.048, "beta": 117.18}, "sites": [["Be", "4e", 0.0806, 0.1949, 0.0515], ["Be", "4e", 0.3195, 0.0774, 0.6257], ["H", "4e", 0.2059, 0.0189, 0.9858], ["H", "4e", 0.2177, 0.1891, 0.7785], ["H", "4e", 0.3008, 0.6585, 0.759], ["H", "4e", 0.3186, 0.5422, 0.8691], ["H", "4e", 0.4258, 0.0854, 0.1246], ["As", "4e", 0.0771, 0.6153, 0.2057], ["O", "4e", 0.0793, 0.7425, 0.6387], ["O", "4e", 0.086, 0.6171, 0.3945], ["O", "4e", 0.1693, 0.0456, 0.4292], ["O", "4e", 0.222, 0.1969, 0.6738], ["O", "4e", 0.2683, 0.1001, 0.0307], ["O", "4e", 0.319, 0.5403, 0.2326], ["O", "4e", 0.4114, 0.5993, 0.8383]], "relaxed_in": "r²SCAN+rVV10", "starting_structure": "a measured one from the Crystallography Open Database"}, "ground_state": {"method": "r²SCAN+rVV10", "program": "dft", "energy_above_hull_meV_per_atom": 0, "band_gap_eV": 5.36, "magnetic_order": "none"}, "notes_on_the_results": {"notes": ["Spin–orbit coupling doesn't change the gap in r²SCAN on this structure, and so is taken not to change HSE06's."], "on_the_method": {"known_error": "In our tests on 19 crystals other than halides to which it gave over 6 eV, HSE06 missed the measured gap, mostly an edge of absorption, by 0.65 eV on average, and was usually too narrow."}}, "run_times": {"this_property": ["HSE06 single point with band energies (60 atoms, 12 k-points, bands at 7 k-points): 32 s on 16 vCPUs (AMD EPYC).", "r²SCAN single point, 2 runs (60 atoms): 8 s (20 k-points) and 19 s (72 k-points) on 16 vCPUs (AMD EPYC).", "r²SCAN single point with band energies, 3 runs (60 atoms, 20 k-points): from 14 s (bands at 27 k-points) to 34 s (bands at 74 k-points) on 16 vCPUs (AMD EPYC), summing to 67 s.", "r²SCAN+SOC single point with band energies (60 atoms, 20 k-points, with a search for the band edges over many further k-points): 32 s on 16 vCPUs (AMD EPYC).", "Together these used 42 vCPU-minutes.", "Of these, the runs added for a study of the band edges with spin–orbit coupling (methods run: r²SCAN, r²SCAN+SOC) used 34 vCPU-minutes.", "A calculation may also rest on runs that weren't added for it."]}}